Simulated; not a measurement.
{"step": "CH2CN* → CH2* + CN*", "face": "δ-Ni₂Si(100)", "about": "Part of a network of reactions for the thermal atomic layer deposition of Ni2Si on itself. The slab was cut from the crystal at rev-vdW-DF2's lattice (a = 5.016, b = 3.715, c = 7.040 Å), and is 6.9 Å thick, with its lowest 44% of atoms held and Ni outermost. In rev-vdW-DF2 it had the lowest surface energy, by only 1 to 3%, of 57 endings of 9 low-index faces that aren't polar, each in its smallest cell, at chemical potentials midway between those of the film's equilibria with its two neighbouring solids. In rev-vdW-DF2's tests of this slab with Cl, CO and an adatom, a finer k-mesh than the energies' moved an energy of adsorption by up to 0.007 eV (0.5%), a wider cell (where the site was the same) by 0.009 eV (0.7%), and more held layers by 0.07 eV (5.0%), where the percentages are of those energies' mean size. The film is taken to be this form of the crystal, though it may grow in another, or be amorphous.", "method": "Plane-wave PAW DFT in our DFT code. rev-vdW-DF2 made the structures and vibrations, from starts that learned potentials proposed, and r²SCAN+rVV10, optB88-vdW and RPBE are single points on those structures. optB88-vdW is close kin to rev-vdW-DF2, so their agreement shows little, and RPBE has no dispersion, so it binds large fragments too weakly. A star marks what is adsorbed. Each fragment is alone in its cell on a clean face, where a film that grows is crowded and rough. Energies are electronic, with no zero-point energy unless they say so. The slab is Ni48Si24, with its lowest 32 atoms held, in a cell of 1.05 nm² by 22.5 Å, with a dipole correction. Its k-mesh is 2×2 shifted for structures and 3×3 for energies, which are extrapolated from a Gaussian smearing of 0.2 eV. Each energy had a search for lower electronic states. rev-vdW-DF2's also tested for a magnet, and the other methods have spin only where it found one. Wavenumbers are with the slab held still, so by the reduced mass the stretch of a bond to one of its atoms is too low, by up to about half where that atom is much the lighter. Reactants and products are each at their lowest found, and apart, from runs that aren't among those timed here. Atoms count as bonded within 1.22 times the sum of their covalent radii plus 0.1 Å, and hollows of different stacking aren't told apart.", "search": "The learned potential PET-MAD began 18 scans and 40 guesses with the bonds half made, and refined the lowest, which it also tried at 24 other places. Another learned potential climbed from 32 copies of the lowest tops. DFT tried 2 of the lowest paths, and a lower one may exist. Moves between sites and conformers are taken to be faster than the step. One calculator jumped between all these structures, which is the likely cause of any warning on its trajectory's energy.", "known_errors": ["Against 15 barriers of small molecules on Ru, Rh, Ir and NiAl, derived from measurements (three are those of functionals that match molecular beams, one of them RPBE), the mean absolute error was 0.41 eV (46% of the mean size) in rev-vdW-DF2, 0.50 (55%) in r²SCAN+rVV10, 0.35 (39%) in optB88-vdW and 0.16 (18%) in RPBE. On average rev-vdW-DF2 put the 7 from the gas 0.56 eV (77%) too low, the 5 splittings on the surface 0.29 eV (31%) too low and the 3 recombinations 0.28 eV (22%) too high. In rev-vdW-DF2, 29 differences between them of over 0.2 eV (0.87 on average) were 58% off, and 86% had the right sign. So rev-vdW-DF2 missed our pass mark (0.2 eV and 25%, with differences under 50% off and 85% right in sign). RPBE met it. Trends between faces are barely tested. No measured case had a halogen, a precursor or a large ligand, or was on Mo or a silicide.", "A random 162 steps were searched again on PET-MAD alone, about three times as hard and from another seed. In rev-vdW-DF2 its top was over 0.1 eV lower (about 14% of a typical barrier) in 24, and that much higher in 11. Only 10 of the lower ones were converged saddles that lead to the products, and those were at most 0.5 eV lower.", "As a test of the program alone, VASP made r²SCAN+rVV10 single points on the same structures for 1099 steps of smaller fragments without spin. Its barriers differed from our DFT code's by a mean 0.004 eV (0.6% of their mean size), and by at most 0.03."], "outcome": "The top is a saddle that was converged on DFT's forces, with a negative curvature along its mode. DFT relaxations from its two sides gave the structures before and after it. Those could stop at 0.05 eV/Å, so either may be a shelf and no true minimum.", "top_above_the_reactants_eV": {"rev-vdW-DF2": 1.04, "r²SCAN+rVV10": 1.0, "optB88-vdW": 1.13, "RPBE": 1.21, "range": "0.21 eV, 19% of their mean size (0.13 eV without RPBE)"}, "reaction_energy_eV": {"rev-vdW-DF2": 0.38, "r²SCAN+rVV10": 0.28, "optB88-vdW": 0.4, "RPBE": 0.47, "range": "0.19 eV, 50% of their mean size (0.12 eV without RPBE)", "signs": "agree"}, "rates": {"about": "By transition-state theory, at kT/h over the highest in free energy of the top and the two sides, with no tunnelling, diffusion or count of equivalent paths. Where two fragments meet, a constant is per site, and is to be multiplied by both coverages. The adsorbate's atoms vibrate harmonically on a rigid slab, with imaginary modes and those under 50 cm⁻¹ raised to that, which understates the entropy of what is loosely bound.", "°C": [200, 300, 400], "forward": {"rev-vdW-DF2_zero_point_change_to_the_top_eV": -0.05, "rev-vdW-DF2_prefactor_over_the_top_at_300_°C_per_s": "2.1e+12", "log10_rate_constant_per_s": {"rev-vdW-DF2": [1.8, 3.6, 4.9], "r²SCAN+rVV10": [2.3, 4.0, 5.3], "optB88-vdW": [0.9, 2.9, 4.3], "RPBE": [0.0, 2.2, 3.7], "range": [2.3, 1.8, 1.6], "range_without_RPBE": [1.4, 1.1, 1.0]}}, "backward": {"rev-vdW-DF2_zero_point_change_to_the_top_eV": 0.02, "rev-vdW-DF2_prefactor_over_the_top_at_300_°C_per_s": "3.0e+12", "log10_rate_constant_per_s": {"rev-vdW-DF2": [5.3, 6.5, 7.4], "r²SCAN+rVV10": [4.7, 6.1, 7.0], "optB88-vdW": [4.6, 6.0, 6.9], "RPBE": [4.5, 5.9, 6.8], "range": [0.8, 0.6, 0.6], "range_without_RPBE": [0.7, 0.5, 0.5]}}}, "in_rev-vdW-DF2": {"apart": {"CH2CN*": "C to 1 Ni; N to 1 Ni", "CH2*": "C to 1 Ni and 1 Si", "CN*": "C to 1 Ni; N to 1 Ni"}, "along_the_path": {"before": {"eV_against_the_top_on_the_structures_mesh": -1.07, "parting_C1–C4_Å": 1.4, "bonded": "C to 1 Ni; N to 1 Ni"}, "top": {"eV_against_the_top_on_the_structures_mesh": 0.0, "parting_C1–C4_Å": 1.87, "bonded": "C to 1 Ni and 1 Si; C to 1 Ni; N to 1 Ni"}, "after": {"eV_against_the_top_on_the_structures_mesh": -0.4, "parting_C1–C4_Å": 2.61, "bonded": "C to 1 Ni and 1 Si; C to 1 Ni; N to 1 Ni"}}, "at_the_top": {"bonds_to_the_slab_Å": {"C1–Si(s)": [1.94], "C1–Ni(s)": [2.07], "C4–Ni(s)": [1.81], "N5–Ni(s)": [1.93]}, "own_bonds_Å": {"C1–H2": 1.1, "C1–H3": 1.09, "C1–C4": 1.87, "C4–N5": 1.21}, "bader_charge_e": -1.07, "bader_charges_e": {"C1": -0.71, "H2": 0.07, "H3": 0.09, "C4": 0.68, "N5": -1.2}, "work_function_eV": {"clean": 4.95, "with_it": 5.03}, "d_band_centre_of_the_bonded_atoms_when_clean_eV": -1.33, "largest_move_of_a_slab_atom_Å": 0.4, "wavenumbers_cm-1": "375i 139 212 281 332 369 468 543 647 895 974 1328 1784 2995 3076", "structure_Å": "C1 0.00 0.00 1.20; H2 -0.59 0.56 1.94; H3 0.22 -1.01 1.55; C4 1.82 0.39 1.35; N5 2.72 -0.33 1.71; Si(s) -0.67 -0.18 -0.61; Ni(s) 1.02 1.41 0.08; Ni(s) 3.55 -1.02 0.11"}}, "run_times": ["a search for a fragment's poses with the learned potential PET-MAD (77 atoms): 372 s on 16 vCPUs (Intel Xeon).", "a search for a step's saddles with the learned potential PET-MAD (77 atoms): 1,086 s on 16 vCPUs (Intel Xeon).", "rev-vdW-DF2 search for a saddle and its ends in our DFT code, with the learned potential PET-MAD choosing the steps (77 atoms): 966 s on 16 vCPUs (AMD EPYC).", "rev-vdW-DF2 relaxation of a slab in our DFT code (72 atoms): 23 s on 16 vCPUs (AMD EPYC).", "rev-vdW-DF2 single point on a slab in our DFT code, with a search for lower electronic states, 3 runs (72 to 77 atoms): 21 to 229 s each on 16 vCPUs (AMD EPYC).", "r²SCAN+rVV10 single point on a slab in our DFT code, with a search for lower electronic states, 2 runs (72 to 77 atoms): 89 to 123 s each on 16 vCPUs (AMD EPYC).", "optB88-vdW single point on a slab in our DFT code, with a search for lower electronic states, 2 runs (72 to 77 atoms): 32 to 48 s each on 16 vCPUs (AMD EPYC).", "RPBE single point on a slab in our DFT code, with a search for lower electronic states, 2 runs (72 to 77 atoms): 26 to 107 s each on 16 vCPUs (AMD EPYC, Intel Xeon).", "searches for saddles and their ends with a learned potential, and not DFT (77 atoms): 21 s on one shared H100.", "rev-vdW-DF2 force constants of an adsorbate by finite differences in our DFT code (77 atoms): 670 s on 16 vCPUs (AMD EPYC)."]}